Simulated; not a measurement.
{"material": "AlN with In on 16.7% of the cation sites, as a (0001) film at +3% biaxial strain", "wanted": "its permittivity, stiffness and piezoelectric constants", "series": ["AlN with 8 X on cation sites, in a cell of 48 formula units, as a film at +3% strain: the element X changes", "AlN with n In on cation sites, in a cell of 48 formula units, as a film at +3% strain: the number n changes", "AlN with 8 In on cation sites, in a cell of 48 formula units, as a film: the strain changes"], "method": "Plane-wave PAW DFT in our DFT code, at 0 K, in a neutral periodic cell of 48 formula units, Al40In8N48, with a smooth cutoff centred at 570 eV (510 in HSE06). Structures were searched with the learned potential PET-MAD, and relaxed on the forces of r²SCAN+rVV10. The cations are in one fixed quasi-random arrangement. The film is a bulk cell with no surfaces, whose plane is held at this strain from the same composition's stress-free wurtzite phase (positive is tensile). Its height is free. Values in r²SCAN, PBEsol and LDA are each relaxed again in that functional, on its own lattice. Gaps are between the last filled and the first empty level on four k-points that include Γ, after a search for lower electronic states, and HSE06's are on the r²SCAN+rVV10 structures. Optical permittivities and Born charges are by perturbation theory, on k-points that our DFT code refines. The ions' harmonic response, the stiffness and the Berry phases are by finite differences on the k-point (¼, ¼, ¼).", "definitions": "Permittivities are relative and at fixed strain, stiffnesses are at fixed field, and piezoelectric constants are the proper ones. All are those of one domain, with no part from moving walls, hopping defects or a change of phase. Axis 3 is c, from a cation to the anion that it bonds along c, and the tensors are averaged about it. d33f = e33/C33 and e31f = e31 − e33·C13/C33 are a clamped film's, kt² = e33²/(e33² + ε₀·ε33·C33), and the sound speed is the longitudinal one at open circuit. Stiffnesses are the slopes of the stress in the strained state, and C13 is that of σ3. The effective polar frequency is that at which one vibration with all the Born charges' strength would give the ions' part of the permittivity. The shifts are means along axis 3, for a field or a strain along it, and linearity is tested only there. Coordinations are Hoppe's effective ones.", "known_errors": ["Mean errors of r²SCAN+rVV10 against measurements at room temperature, with marks that were set beforehand: undoped wurtzites' stiffness, 5% on 15 values (mark 10%); undoped wurtzites' piezoelectric constants, 17% on 6 values (mark 20%); undoped wurtzites' static permittivity, 8% on 5 values (mark 15%); AlScN's stiffness, 5% on 14 values (mark 10%) and 8% on 6 changes with doping (mark 50%); AlScN's piezoelectric constants e, 10% on 11 values (mark 20%) and 22% on 2 changes with doping (mark 50%); AlScN's piezoelectric constants d, 13% on 7 values (mark 30%); d33 in wurtzite alloys other than AlScN, 57% on 4 values (mark 30%), which misses; their gain in d33, 37% on 6 changes with doping (mark 50%); AlN alloys' coupling, 36% on 7 values (mark 30%) and 65% on 2 changes with doping (mark 50%), which misses; AlN alloys' sound speed, 6% on 5 values (mark 7%) and 20% on 3 changes with doping (mark 50%); AlN alloys' static permittivity, 19% on 8 values (mark 20%); wurtzites' optical permittivity, 12% on 11 values (mark 10%) and 37% on 5 changes with doping (mark 50%), which misses.", "For AlN and its alloys alone, the sizes were off by these amounts: static permittivity −35 to +15% (9 values); constants e −13 to +24% (14 values); constants d −22 to +28% (9 values); coupling −4 to +94% (7 values); stiffness −16 to +14% (19 values); optical permittivity −6 to −3% (3 values).", "Most alloys' measured values are films' or resonators', and laboratories differ by up to about half, so that error may not all be the method's. Strained films, GaN's piezoelectric constants and hosts other than AlN, GaN and ZnO weren't checked against measurements.", "Against denser k-meshes, in three alloys, the semilocal permittivities, stiffnesses and e33 moved by 0.2% at most, and the shears' e by under 2%.", "In 8 polar cells VASP, along our DFT code's patterns of shifts, differed on average by 12.6% in the ions' part of ε33, 1.2% in e33 and 0.3% in C33.", "In 12 nitride alloys, the standard deviation between two or three quasi-random arrangements was 0 to 8% in e33, 1 to 12% in d33f and 0 to 5% in ε33."], "phases": {"wurtzite": {"static_permittivity_33": {"r²SCAN+rVV10": 10.46, "r²SCAN": 10.47, "PBEsol": 11.24, "LDA": 10.89}, "static_permittivity_11": {"r²SCAN+rVV10": 9.07, "r²SCAN": 9.12, "PBEsol": 9.64, "LDA": 9.36}, "optical_permittivity_33": {"r²SCAN+rVV10": 4.84, "r²SCAN": 4.82, "PBEsol": 5.31, "LDA": 5.17}, "optical_permittivity_11": {"r²SCAN+rVV10": 4.7, "r²SCAN": 4.69, "PBEsol": 5.12, "LDA": 5.0}, "e33_C_per_m2": {"r²SCAN+rVV10": 1.95, "r²SCAN": 1.89, "PBEsol": 2.0, "LDA": 2.06}, "e31_C_per_m2": {"r²SCAN+rVV10": -0.43, "r²SCAN": -0.4, "PBEsol": -0.46, "LDA": -0.49}, "e15_C_per_m2": {"r²SCAN+rVV10": -0.17, "r²SCAN": -0.15, "PBEsol": -0.19, "LDA": -0.21}, "d33f_pm_per_V": {"r²SCAN+rVV10": 6.86, "r²SCAN": 6.65, "PBEsol": 7.62, "LDA": 7.47}, "e31f_C_per_m2": {"r²SCAN+rVV10": -1.13, "r²SCAN": -1.06, "PBEsol": -1.21, "LDA": -1.27}, "thickness_coupling_kt2_percent": {"r²SCAN+rVV10": 12.6, "r²SCAN": 11.9, "PBEsol": 13.3, "LDA": 13.8}, "C33_GPa": {"r²SCAN+rVV10": 284, "r²SCAN": 284, "PBEsol": 262, "LDA": 275}, "C11_GPa": {"r²SCAN+rVV10": 316, "r²SCAN": 314, "PBEsol": 295, "LDA": 311}, "C12_GPa": {"r²SCAN+rVV10": 96, "r²SCAN": 93, "PBEsol": 93, "LDA": 99}, "C13_GPa": {"r²SCAN+rVV10": 102, "r²SCAN": 99, "PBEsol": 99, "LDA": 105}, "C44_GPa": {"r²SCAN+rVV10": 112, "r²SCAN": 112, "PBEsol": 103, "LDA": 107}, "sound_speed_along_c_km_per_s": {"r²SCAN+rVV10": 9.02, "r²SCAN": 9.01, "PBEsol": 8.73, "LDA": 8.86}, "gap_eV": {"r²SCAN+rVV10": 2.99, "r²SCAN": 3.0, "PBEsol": 2.43, "LDA": 2.63, "HSE06": 3.76}, "lattice_constants_A": {"r²SCAN+rVV10": [3.267, 5.005], "r²SCAN": [3.272, 5.015], "PBEsol": [3.274, 5.012], "LDA": [3.248, 4.972]}, "what_explains_them_in_r²SCAN+rVV10": {"c_over_a": 1.532, "mean_u": 0.3894, "least_and_most_buckling_of_a_column_A": [0.32, 0.63], "volume_per_cation_site_A3": 23.13, "density_g_per_cm3": 3.993, "by_element": {"Al": {"coordination": 4.0, "bond_A": 1.928, "bader_charge_e": 2.49, "born_charge_11_33_e": [2.57, 2.72], "shift_against_N_pm_per_MV_per_cm": 0.24, "shift_against_N_pm_per_percent_of_strain": 1.06}, "In": {"coordination": 4.0, "bond_A": 2.146, "bader_charge_e": 1.56, "born_charge_11_33_e": [2.67, 2.99], "shift_against_N_pm_per_MV_per_cm": 0.34, "shift_against_N_pm_per_percent_of_strain": 1.88}, "N": {"coordination": 3.8, "bond_A": 1.946, "bader_charge_e": -2.34, "born_charge_11_33_e": [-2.59, -2.77]}}, "mean_stress_in_the_plane_GPa": 11.6, "effective_polar_frequency_11_33_per_cm": [582, 547], "ions'_part_of_the_permittivity_33": {"linear": 5.62, "between fields of ±1 MV/cm": 5.62}, "with_the_ions_clamped": {"e33_C_per_m2": -0.37, "C33_GPa": 397}, "ions'_part_of_e33_C_per_m2": {"linear": 2.31, "between strains of ±0.5%": 2.31}}}}, "changes": {"from": "AlN with In on 16.7% of the cation sites, as a (0001) film at 0% biaxial strain", "the wurtzite phase's static permittivity along c": {"r²SCAN+rVV10": 0.68, "r²SCAN": 0.65, "PBEsol": 0.81, "LDA": 0.77, "methods_agree_on_the_sign": "yes"}, "the wurtzite phase's e33, in C/m²": {"r²SCAN+rVV10": 0.58, "r²SCAN": 0.57, "PBEsol": 0.6, "LDA": 0.61, "methods_agree_on_the_sign": "yes"}, "the wurtzite phase's d33 with its plane clamped, in pm/V": {"r²SCAN+rVV10": 3.06, "r²SCAN": 2.97, "PBEsol": 3.47, "LDA": 3.37, "methods_agree_on_the_sign": "yes"}, "the wurtzite phase's thickness coupling kt², in %": {"r²SCAN+rVV10": 6.9, "r²SCAN": 6.6, "PBEsol": 7.4, "LDA": 7.6, "methods_agree_on_the_sign": "yes"}, "the wurtzite phase's C33, in GPa": {"r²SCAN+rVV10": -77, "r²SCAN": -75, "PBEsol": -75, "LDA": -80, "methods_agree_on_the_sign": "yes"}}, "r²SCAN+rVV10_structure_of_the_wurtzite_phase": {"cell_A": [[9.802, 0.0, 0.0], [0.0, 11.318, 0.0], [0.0, 0.0, 10.01]], "fractional_positions": {"Al": "0.0020 0.0006 0.9999; 0.1640 0.2480 0.9995; 0.9992 0.1627 0.2491; 0.1615 0.4106 0.2469; 0.9956 0.0007 0.5005; 0.1603 0.2500 0.4995; 0.9990 0.1659 0.7496; 0.1596 0.4110 0.7547; 0.0037 0.5023 0.9964; 0.1608 0.7528 0.0016; 0.0022 0.6711 0.2503; 0.1598 0.9206 0.2465; 0.9969 0.4997 0.5053; 0.1569 0.7556 0.5014; 0.9971 0.6677 0.7504; 0.1601 0.9209 0.7547; 0.3295 0.9998 0.0007; 0.4998 0.2501 0.0043; 0.3305 0.1697 0.2457; 0.5026 0.4067 0.2482; 0.5040 0.2458 0.4957; 0.3306 0.1632 0.7536; 0.3301 0.4939 0.0069; 0.4990 0.7520 0.9977; 0.5024 0.9231 0.2526; 0.5078 0.7545 0.5072; 0.5007 0.9199 0.7512; 0.8345 0.2503 0.9955; 0.6693 0.1627 0.2542; 0.6730 0.9989 0.5011; 0.8345 0.2488 0.5048; 0.6684 0.1650 0.7460; 0.8381 0.4173 0.7517; 0.6656 0.4997 0.9969; 0.8409 0.7500 0.9971; 0.8385 0.9186 0.2540; 0.6736 0.4999 0.5073; 0.8357 0.7497 0.5052; 0.6742 0.6711 0.7520; 0.8386 0.9160 0.7469", "In": "0.3305 0.0017 0.4954; 0.5025 0.4087 0.7489; 0.3304 0.6703 0.2432; 0.3302 0.4962 0.4888; 0.3291 0.6716 0.7493; 0.6690 0.0005 0.9965; 0.8380 0.4135 0.2473; 0.6699 0.6705 0.2481", "N": "0.9984 0.0025 0.1913; 0.1615 0.2469 0.1902; 0.9971 0.1648 0.4428; 0.1433 0.4081 0.4359; 0.9992 0.0035 0.6918; 0.1645 0.2470 0.6934; 0.9996 0.1655 0.9408; 0.1648 0.4129 0.9458; 0.0164 0.5109 0.1856; 0.1500 0.7619 0.1889; 0.9980 0.6642 0.4438; 0.1470 0.9130 0.4355; 0.0015 0.5007 0.6972; 0.1462 0.7626 0.6910; 0.0021 0.6656 0.9400; 0.1650 0.9181 0.9459; 0.3314 0.0026 0.1969; 0.5030 0.2423 0.1950; 0.3305 0.1855 0.4351; 0.5212 0.4087 0.4412; 0.3293 0.9982 0.7094; 0.4983 0.2279 0.6845; 0.3329 0.1676 0.9465; 0.4973 0.4155 0.9611; 0.3324 0.4802 0.1997; 0.5018 0.7708 0.1827; 0.3331 0.6873 0.4611; 0.5169 0.9125 0.4419; 0.3156 0.4900 0.7002; 0.5170 0.7592 0.6957; 0.3299 0.6638 0.9678; 0.4841 0.9118 0.9383; 0.6706 0.9996 0.2103; 0.8336 0.2321 0.1858; 0.6712 0.1647 0.4459; 0.8345 0.4151 0.4618; 0.6709 0.9993 0.6963; 0.8342 0.2503 0.6957; 0.6654 0.1835 0.9349; 0.8363 0.4179 0.9455; 0.6529 0.4926 0.1832; 0.8504 0.7599 0.1872; 0.6693 0.6654 0.4620; 0.8352 0.9143 0.4468; 0.6823 0.5078 0.6969; 0.8365 0.7514 0.6951; 0.6688 0.6685 0.9453; 0.8512 0.9097 0.9357"}}, "run_times": ["one phase's search with PET-MAD, and its r²SCAN+rVV10 relaxations in our DFT code (96 atoms): 136 s on 4 vCPUs (AMD EPYC).", "one phase's search with PET-MAD, and its r²SCAN+rVV10 relaxations in our DFT code (96 atoms): 100 s on 8 vCPUs (AMD EPYC).", "one phase's r²SCAN+rVV10 relaxations in our DFT code as a clamped film, with starts and steps from PET-MAD (96 atoms): 85 s on 8 vCPUs (AMD EPYC).", "r²SCAN+rVV10 relaxations and responses to fields and strains, for 1 phase, in our DFT code (96 atoms): 51 s on one H200.", "the phases relaxed again in r²SCAN, in our DFT code, with steps from PET-MAD (96 atoms): 81 s on 8 vCPUs (AMD EPYC).", "r²SCAN relaxations and responses to fields and strains, for 1 phase, in our DFT code (96 atoms): 31 s on one H200.", "the phases relaxed again in PBEsol, in our DFT code, with steps from PET-MAD (96 atoms): 53 s on 8 vCPUs (AMD EPYC).", "PBEsol relaxations and responses to fields and strains, for 1 phase, in our DFT code (96 atoms): 37 s on one H200.", "the phases relaxed again in LDA, in our DFT code, with steps from PET-MAD (96 atoms): 89 s on 8 vCPUs (AMD EPYC).", "LDA relaxations and responses to fields and strains, for 1 phase, in our DFT code (96 atoms): 24 s on one H200.", "HSE06 single points in our DFT code, with a search for lower electronic states (96 atoms): 9 s on one H200."]}